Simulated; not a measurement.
{"formula": "RbK3Mg2Ge2", "space_group": "Pm", "property": "spin–orbit splittings at the band edges", "method": {"name": "r²SCAN with spin–orbit coupling", "program": "dft", "known_error": "In our tests on 11 semiconductors with no atom heavier than tellurium, r²SCAN's split-off energies were typically 5% under the measured ones (in Carrier and Wei, arXiv:cond-mat/0403409), while its gaps are usually too narrow, and its spin splittings have had only one test against measurement (Sakano et al., arXiv:1205.3005)."}, "notes": ["The bands, and so the gap, were made self-consistent with spin–orbit coupling, with no atom moved.", "Coordinates of k are in the reciprocal axes of the conventional cell."], "caution": "The crystal's structure or ground state is in some doubt; see the notes after the results.", "values": {"r²SCAN_gap_without_the_coupling_eV": 0.18, "r²SCAN_gap_with_the_coupling_eV": 0.18, "valence_top_at": "zone-boundary point k = (0.5, 0, −0.5)", "conduction_bottom_at": "Γ", "valence_spin_splitting_meV": 0, "valence_spin_splitting_coefficient_α_eV_Å": "under 0.05", "conduction_spin_splitting_meV": 0, "conduction_spin_splitting_coefficient_α_eV_Å": 0.06}, "structure": {"cell": {"a": 6.78, "b": 6.359, "c": 6.872, "beta": 104.4}, "sites": [["Rb", "1a", 0, 0, 0], ["K", "1a", 0.3416, 0, 0.6661], ["K", "1b", 0.08, 0.5, 0.4006], ["K", "1b", 0.7371, 0.5, 0.7341], ["Mg", "2c", 0.5415, 0.2504, 0.2016], ["Ge", "1a", 0.7813, 0, 0.4531], ["Ge", "1b", 0.2988, 0.5, 0.9513]], "relaxed_in": "r²SCAN", "starting_structure": "a calculated one from the Open Quantum Materials Database"}, "ground_state": {"method": "r²SCAN", "program": "dft", "energy_above_hull_meV_per_atom": 52, "magnetic_order": "none"}, "notes_on_the_results": {"notes": ["Without the coupling, neither edge is a threefold level that lies clear of the other bands, so no split-off energy is given.", "Spins at the valence edge: the band's two branches lie within 1 meV of each other. Near the zone-boundary point k = (0.5, 0, −0.5) they have no splitting that is linear in k, or one with a coefficient under 0.05 eV Å. The fit gives about 0.009, which is too small to be resolved here.", "Spins at the conduction edge: the band's two branches lie within 1 meV of each other. Near Γ they part by 2αk, with a linear coefficient α of 0.06 eV Å along [0 1 0], under 0.05 along [3 0 −1], and next to nothing at right angles to both. The spins circle round the point at right angles to k, in Rashba's pattern. Their component along any one axis makes up at most 71% of their squared length, with each direction of k weighted by its splitting squared. Rashba's pattern makes up 93% of the spins' squared length, with the same weights.", "The remaining notes are on the crystal's structure and ground state.", "In r²SCAN, a gap as narrow as this crystal's is often half the real one, or less."]}, "run_times": {"this_property": ["r²SCAN+SOC single point with band energies (8 atoms, 60 k-points, with a search for the band edges over many further k-points): 44 s on 16 vCPUs (Intel Xeon)."]}}